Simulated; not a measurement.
{"formula": "SrNi2P2", "space_group": "I4/mmm", "property": "thermal expansion", "method": {"name": "the quasi-harmonic approximation to first order (Grüneisen's relation), by finite displacements in r²SCAN", "program": "The DFT code for the forces and stresses, with our own scripts for the phonons and their sums", "known_error": "In our test of r²SCAN on 24 metals, mostly elements, the mean coefficient near 300 K was typically 10% from the measured one, and nine in ten were within 27%, while along an axis r²SCAN and PBEsol differed by up to 7 × 10⁻⁶/K in seven metals, and by 17 in a layered one."}, "notes": ["The phonons are frozen waves at 9 special wavevectors, in supercells of up to 20 atoms, with the crystal pulled and pushed by up to 0.8%.", "The modes and the stiffness are kept as at 0 K, so above 300 K a real crystal's coefficient usually rises further than these do.", "The full quasi-harmonic approximation, which lets the crystal soften as it swells, is no surer than the first order. Here the full approximation takes each frequency as a straight line in the strain. In our test on seven cubic crystals, a fifth to a third of its rise over the first-order value came from that simplification.", "The listed modes are at the volume of 0 K, and their Grüneisen parameters are for pressure from all sides. A single mode's is less sure than a group's, above all at a low frequency.", "In a metal the axes are much less sure than their mean.", "Left out are defects, melting and other changes of phase, and any anharmonicity beyond the modes' shift with strain.", "A mean coefficient is over the directions, and at one temperature unless a range is named. The bulk moduli are Reuss's bound. Those at 0 and 300 K are the static lattice's at those temperatures' volumes, so they have only the softening that comes from swelling. The modes are grouped by frequency, and their Grüneisen parameters are weighted by heat capacity. Those, the thermal pressures and any compliances are at the volume of 0 K with zero-point motion, and the mean coefficient is the thermal pressure over three times the modulus there.", "Wavevectors q are in the reciprocal axes of the conventional cell."], "caution": "Some of these results are doubtful; see the notes after them.", "values": {"mean_linear_expansion_at_300_K_1e-6_per_K": 13.2, "expansion_by_axis_at_300_K_1e-6_per_K": {"a": 19.2, "b": 19.2, "c": 1.2}, "thermal_pressure_by_axis_at_300_K_MPa_per_K": {"a": 4.0, "b": 4.0, "c": 2.4}, "compliances_at_0_K_per_TPa": {"S11 + S12": 7.8, "S13": -5.24, "S33": 18.5}, "mean_linear_expansion_by_temperature_1e-6_per_K": {"100 K": 9.0, "200 K": 12.2, "300 K": 13.2, "400 K": 13.6, "500 K": 13.8, "700 K": 13.9, "1000 K": null, "1300 K": null}, "mean_linear_expansion_from_300_to_1000_K_1e-6_per_K": null, "fully_quasi_harmonic_expansion_at_300_K_1e-6_per_K": 14.3, "mean_gruneisen_parameter_at_300_K": 1.31, "mean_frequency_by_third_of_the_modes_cm-1": {"lowest": 95, "middle": 173, "highest": 320}, "gruneisen_parameter_by_third_of_the_modes": {"lowest": 1.6, "middle": 1.4, "highest": 0.9}, "part_of_mean_expansion_by_third_of_the_modes_1e-6_per_K": {"lowest": 5.6, "middle": 4.9, "highest": 2.6}, "thermal_pressure_at_300_K_MPa_per_K": 3.0, "zero_point_swelling_percent_of_volume": 0.51, "volume_at_300_K_Å3_per_atom": 17.01, "density_at_300_K_g_per_cm3": 5.21, "static_bulk_modulus_GPa": 78, "bulk_modulus_at_0_K_GPa": 76, "bulk_modulus_at_300_K_GPa": 74, "heat_capacity_at_constant_pressure_at_300_K_J_per_K_mol_atoms": 23.6, "specific_heat_at_300_K_J_per_g_K": 0.443, "electrons_part_of_heat_capacity_J_per_K_mol_atoms": 0.4, "calculated_wavevectors": [{"at": "q = (0, 0, 1/2)", "percent_of_zone": 6.2, "modes_as_cm-1_and_gruneisen_parameter": [[41, 3.2], [41, 3.2], [58, 0.9], [100, 1.9], [100, 1.9], [112, 2.7], [112, 2.7], [135, 2.8], [172, 1.12], [293, 0.78], [310, 0.68], [328, 0.9], [328, 0.9], [331, 0.93], [331, 0.93]]}, {"at": "q = (1/4, 0, 1/4)", "percent_of_zone": 12.5, "modes_as_cm-1_and_gruneisen_parameter": [[54, 2.1], [61, 1.7], [85, 1.8], [111, 1.4], [111, 3.0], [114, 1.6], [115, 1.3], [134, 2.7], [174, 1.11], [286, 0.78], [298, 0.69], [324, 0.96], [325, 0.84], [327, 0.89], [331, 0.97]]}, {"at": "q = (1/4, 0, 3/4)", "percent_of_zone": 12.5, "modes_as_cm-1_and_gruneisen_parameter": [[65, -1.4], [69, 2.4], [91, 2.1], [96, 1.2], [101, 2.9], [117, 1.5], [126, 2.2], [135, 2.5], [173, 1.22], [287, 0.93], [300, 0.77], [325, 0.89], [325, 0.86], [329, 0.94], [335, 0.92]]}, {"at": "q = (1/2, 0, 0)", "percent_of_zone": 12.5, "modes_as_cm-1_and_gruneisen_parameter": [[80, 1.2], [81, 2.2], [92, -1.0], [101, 2.7], [107, 2.9], [110, 1.3], [148, 2.1], [171, 0.67], [175, 0.74], [281, 0.94], [292, 0.88], [322, 0.92], [325, 0.89], [328, 0.87], [332, 0.81]]}, {"at": "q = (1/4, 1/4, 1/2)", "percent_of_zone": 12.5, "modes_as_cm-1_and_gruneisen_parameter": [[72, 1.4], [101, 1.0], [104, 1.1], [117, 1.9], [123, 1.8], [132, 2.3], [134, 0.8], [140, 1.5], [173, 1.18], [279, 0.99], [289, 0.76], [321, 0.95], [324, 0.8], [328, 0.94], [334, 0.89]]}, {"at": "q = (1/4, 1/4, 0)", "percent_of_zone": 6.2, "modes_as_cm-1_and_gruneisen_parameter": [[72, 2.5], [99, 0.8], [114, 1.3], [119, 1.9], [122, 2.8], [123, 1.3], [131, 1.1], [133, 0.8], [174, 1.2], [277, 0.88], [289, 0.71], [322, 0.95], [325, 0.76], [326, 1.02], [330, 0.9]]}, {"at": "q = (1/4, 1/4, 1)", "percent_of_zone": 6.2, "modes_as_cm-1_and_gruneisen_parameter": [[71, -0.9], [90, 1.5], [111, 1.3], [112, 2.0], [127, 1.8], [135, 0.9], [135, 2.1], [146, 1.8], [172, 1.18], [279, 1.09], [290, 0.8], [320, 0.94], [325, 0.75], [329, 0.95], [335, 0.89]]}, {"at": "q = (1/2, 1/4, 1/4)", "percent_of_zone": 25.0, "modes_as_cm-1_and_gruneisen_parameter": [[95, 0.0], [98, 2.4], [102, 1.9], [111, 1.8], [116, 1.4], [124, 1.7], [145, 2.1], [173, 0.87], [174, 0.91], [267, 1.21], [280, 0.95], [319, 1.03], [321, 1.02], [330, 0.85], [333, 0.79]]}, {"at": "q = (1/2, 1/2, 1/2)", "percent_of_zone": 6.2, "modes_as_cm-1_and_gruneisen_parameter": [[103, 2.9], [103, 1.6], [103, 1.6], [124, 2.0], [130, 1.5], [130, 1.5], [146, 1.4], [182, 0.89], [183, 0.88], [266, 1.34], [279, 1.1], [319, 1.08], [319, 1.08], [339, 0.87], [339, 0.87]]}]}, "structure": {"cell": {"a": 3.887, "c": 11.105}, "sites": [["Sr", "2a", 0, 0, 0], ["Ni", "4d", 0, 0.5, 0.25], ["P", "4e", 0, 0, 0.3485]], "relaxed_in": "r²SCAN", "starting_structure": "a calculated one from the Materials Project"}, "ground_state": {"method": "r²SCAN", "program": "dft", "energy_above_hull_meV_per_atom": 0, "magnetic_order": "none"}, "notes_on_the_results": {"notes": ["As a check, a set that samples the zone more coarsely (5 special wavevectors, in supercells of up to 20 atoms) gives a mean coefficient of 13.4 × 10⁻⁶/K and a mean Grüneisen parameter of 1.34, both at 300 K. Along an axis the two sets' coefficients differ by up to 0.8 × 10⁻⁶/K. Both sets were chosen by the learned potentials PET-MAD and PET-OMat, which give 12.7 and 18.1 × 10⁻⁶/K for the mean coefficient at 300 K, on structures that the potentials relaxed and DFT didn't.", "By 1000 K its length along an axis has changed by over 1.7%, beyond which this first-order theory isn't trusted. At face value, and if the crystal stays solid, its mean coefficients in 10⁻⁶/K are 14.1 at 1000 K, 14.1 at 1300 K and an average of 13.8 from 300 to 1000 K, none of which is counted as a result.", "In the coarser set of wavevectors, the Grüneisen parameters of the groups of modes differ by up to 0.10, and their mean frequencies by up to 2%.", "Modes with a negative Grüneisen parameter cancel 2% of what the rest adds to the mean coefficient. In the coarser set that share is 3%.", "In DFT the crystal has no imaginary mode at the wavevectors that were calculated for these numbers, near the volume that zero-point motion gives it. The electrons are smeared by 0.25 eV, which can hide an instability that comes from states near the Fermi level. The crystal is stable throughout the zone in the learned potentials PET-MAD and PET-OMat, on structures that the potentials relaxed and DFT didn't. But in the learned potential PET-OMAD, which relaxes the structure in place of DFT, the crystal doesn't keep its structure. None of the distortions that DFT tried, which a separate search in learned potentials chose and which were frozen in with nothing relaxed, lowers its energy by as much as 0.3 meV per atom. If it has a very soft mode after all, so few wavevectors miss what that adds.", "A separate calculation of its harmonic spectrum, by frozen waves, found no imaginary mode at its own wavevectors.", "The remaining notes are on the crystal's structure and ground state.", "The crystal's relaxation began in space group Immm with 15 atoms in the primitive cell, and ended within 0.03 Å of the higher symmetry of space group I4/mmm."]}, "run_times": {"this_property": ["The learned potential PET-OMAD, relaxation (5 atoms): 10 s on 4 vCPUs (AMD EPYC).", "The learned potential PET-MAD, relaxation, and quasi-harmonic phonons in supercells (5-atom unit cell): 82 s on 4 vCPUs (AMD EPYC).", "The learned potential PET-OMat, relaxation, and quasi-harmonic phonons in supercells (5-atom unit cell): 59 s on 4 vCPUs (AMD EPYC).", "The learned potential PET-MAD, search for soft phonons and shears in small supercells, with nothing relaxed (5-atom unit cell, 18 irreducible q-points): 35 s on 4 vCPUs (AMD EPYC).", "The learned potential PET-OMat, search for soft phonons and shears in small supercells, with nothing relaxed (5-atom unit cell, 18 irreducible q-points): 31 s on 4 vCPUs (AMD EPYC).", "r²SCAN single point, 149 runs: from 8 s (20 atoms, 324 k-points) to 2.5 min (20 atoms, 96 k-points) on 16 vCPUs, summing to 80 min.", "r²SCAN single point, 59 runs: from 8 s (5 atoms, 972 k-points) to 54 s (10 atoms, 180 k-points) on 4 vCPUs, summing to 29 min.", "Together these used 24 vCPU-hours."]}}